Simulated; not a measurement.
{"formula": "ZnGeN2", "space_group": "Pna2_1", "property": "large polarons", "method": {"name": "r²SCAN, by Fröhlich's model and Feynman's solution of it, from the band masses, the Born charges and the vibrations at Γ", "program": "dft", "known_error": "In our tests on six simple semiconductors and halides, the electrons' coupling lay within 20% of the value that follows from measurements in five (listed by Devreese, arXiv:cond-mat/0004497) and was half of it in CuCl (whose measured phonon we took from memory), and holes, edges of d or f bands and compounds of Pb, Bi or Po weren't tested."}, "notes": ["Masses are in electron masses, at the polar phonons' energy from each band edge, and α is the Fröhlich coupling. The model leaves out short-range forces, which can trap a carrier whatever its α.", "The remaining notes are on the crystal's structure and ground state.", "The gap in r²SCAN is typically 20 to 30% too narrow, by our tests."], "structure": {"cell": {"a": 5.447, "b": 6.425, "c": 5.187}, "sites": [["Zn", "4a", 0.0837, 0.1245, 0], ["Ge", "4a", 0.0766, 0.6254, 0.0009], ["N", "4a", 0.0661, 0.61, 0.3596], ["N", "4a", 0.0979, 0.1403, 0.393]], "relaxed_in": "r²SCAN", "starting_structure": "a measured one from the Crystallography Open Database"}, "values": {"electron_frohlich_coupling": 0.47, "electron_polaron_binding_meV": 40, "electron_polaron_mass_m_e": 0.23, "hole_frohlich_coupling": 1.3, "hole_polaron_binding_meV": 112, "hole_polaron_mass_m_e": 2.0, "mean_longitudinal_polar_phonon_meV": 84}, "ground_state": {"method": "r²SCAN", "program": "dft", "energy_above_hull_meV_per_atom": 0, "magnetic_order": "none"}, "notes_on_the_results": {"notes": ["ε∞ is 5.52 and ε₀ is 10.0, and 1/ε∞ − 1/ε₀, as a mean over directions, is 0.0814. The longitudinal polar modes that screen most lie between 65 and 102 meV.", "Electrons, at Γ: the conductivity mass is 0.21, and α uses ⟨√m⟩² = 0.20. Summed over the polar modes, α is 0.47, and with a mean phonon of 84 meV the length √(ħ/2mω) is 14.9 Å. The polaron is bound by 39.9 meV, and its mass is 0.23.", "Holes, at Γ: the conductivity mass is 1.5, and α uses ⟨√m⟩² = 1.6. Summed over the polar modes, α is 1.30, and with a mean phonon of 84 meV the length √(ħ/2mω) is 5.4 Å. That is only a few atomic spacings, so the model's values are rough. The polaron is bound by 112 meV, and its mass is 2.0. With the band's anisotropy, the coupling adds to the polaron's mass, to first order, as α = 1.46 would in a round band. By direction and band, the masses run from about 0.57 to 2.6 or more, so one mass stands for them only roughly.", "Each band within 0.12 eV of an edge is calculated out to 0.4 Å⁻¹ from it, and interpolated smoothly between the calculated directions. The conductivity mass is from the carriers' mean squared speed in those bands, by Boltzmann's weights. Their kT is set to two fifths of the phonons' energy, so that a parabolic band's current would be carried at that energy.", "For the coupling and the range of masses, a band is taken as a parabola in each direction, which understates α and the polaron's mass where it flattens further out. Where it doesn't reach the phonons' energy, the parabola is fitted where it comes nearest to that, and is rough. In the coupling, a split-off band counts by its Boltzmann factor at 300 K, or is left out if it's over 0.04 eV away and flat in some direction. A polaron's mass is the conductivity mass times the factor that Feynman's whole solution gives for the ellipsoid that best fits its band."]}, "run_times": {"this_property": ["r²SCAN DFPT Γ-point phonons, permittivity and Born charges with their ground state (16 atoms, 96 k-points, 800-point k-mesh for the field's response in a reduced basis): 14 min on 16 vCPUs (AMD EPYC).", "r²SCAN single point with band energies (16 atoms, 54 k-points, bands at 56 k-points): 25 s on 4 vCPUs (AMD EPYC).", "Together these used 3.7 vCPU-hours."]}}